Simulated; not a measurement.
{"formula": "TaNb3Ru2", "space_group": "Cmmm", "property": "plasma frequency and Fermi velocity", "method": {"name": "r²SCAN", "program": "The DFT code and BoltzTraP2 26.3.1", "known_error": "In our tests on 28 metals, its plasma frequencies missed the measured ones by 13% in the median and were mostly too high, most of all in the magnets Fe and FeSn, at 1.7 and 2.6 times the measured."}, "notes": ["BoltzTraP2 interpolated the bands from 342 irreducible k-points. The sums over the Fermi surface are at 300 K, without spin–orbit coupling. The plasma frequency is Drude's, unscreened. All electrons are taken to have one mean free path λ, which isn't calculated. Correlations that make electrons heavier are left out."], "values": {"plasma_frequency_eV": 4.32, "rms_fermi_velocity_1e5_m_per_s": 5.22, "resistivity_times_mean_free_path_1e-16_ohm_m2": 15.0, "lowest_plasma_frequency_eV": 3.89, "highest_plasma_frequency_eV": 4.6, "resistivity_times_mean_free_path_along_best_axis_1e-16_ohm_m2": 12.7, "resistivity_times_mean_free_path_along_worst_axis_1e-16_ohm_m2": 19.7}, "structure": {"cell": {"a": 4.526, "b": 13.673, "c": 3.184}, "sites": [["Ta", "2a", 0, 0, 0], ["Nb", "2c", 0.5, 0, 0.5], ["Nb", "4j", 0, 0.1681, 0.5], ["Ru", "4i", 0, 0.3306, 0]], "relaxed_in": "r²SCAN", "starting_structure": "a calculated one from the Alexandria database"}, "ground_state": {"method": "r²SCAN", "program": "dft", "energy_above_hull_meV_per_atom": 62, "magnetic_order": "none"}, "notes_on_the_results": {"notes": ["The plasma frequency is 4.60 eV along a, 4.44 along c and 3.89 along b, with a root mean square of 4.32. On their own k-mesh, these sums have 0.43 states per eV and atom at the Fermi level.", "The resistivity times λ is 12.7 × 10⁻¹⁶ Ω m² along a, 14.2 along c and 19.7 along b, with a harmonic mean of 15.0."]}, "run_times": {"this_property": ["r²SCAN single point with band energies, 2 runs (6 atoms, 432 k-points): 12 s (bands at 140 k-points) and 18 s (bands at 320 k-points) on 4 vCPUs (AMD EPYC).", "r²SCAN single point with band energies (6 atoms, 432 k-points, bands at 342 k-points): 9 s on 16 vCPUs (AMD EPYC).", "BoltzTraP2, band interpolation and Boltzmann transport, 2 runs (6 atoms, 8 bands): 7 s (140 irreducible k-points) and 7 s (342 irreducible k-points) on 4 vCPUs (Intel Xeon).", "Together these used 5.3 vCPU-minutes."]}}